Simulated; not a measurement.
{"formula": "VFeBeAl", "space_group": "F-43m", "property": "band gap", "method": {"name": "HSE06, without phonons or spin–orbit coupling, but for the values that name the coupling", "program": "dft", "known_error": "In our tests on eight compounds of Cr, Fe, Co or Ni without moments, HSE06's gap was always wider than the measured one, by 0.5 to 2.3 eV, about as much as it lay above plain r²SCAN's."}, "notes": ["The remaining notes are on the crystal's structure and ground state.", "r²SCAN puts the magnetic metals Cr, Fe and Co too low in energy beside many of their compounds, so one that has been made can seem unstable, most of all where that element is among its competing phases."], "structure": {"cell": {"a": 5.618}, "sites": [["V", "4a", 0, 0, 0], ["Fe", "4c", 0.25, 0.25, 0.25], ["Be", "4d", 0.75, 0.75, 0.75], ["Al", "4b", 0.5, 0.5, 0.5]], "relaxed_in": "r²SCAN", "starting_structure": "a calculated one from the Open Quantum Materials Database"}, "values": {"band_gap_eV": 0.73, "gap_type": "indirect", "valence_top_at": "L", "conduction_bottom_at": "X", "least_direct_gap_eV": 1.0, "least_direct_gap_at": "W", "band_gap_with_spin_orbit_eV": 0.72}, "ground_state": {"method": "r²SCAN", "program": "dft", "energy_above_hull_meV_per_atom": 57, "band_gap_eV": 0.46, "magnetic_order": "none"}, "notes_on_the_results": {"notes": ["The gap with spin–orbit coupling is HSE06's, less the 0.01 eV that the coupling takes from the gap in r²SCAN on this structure."]}, "run_times": {"this_property": ["HSE06 single point with band energies (4 atoms, 7×7×7 k-mesh, bands at 6 k-points): 13 s on 16 vCPUs (Intel Xeon).", "r²SCAN+SOC single point with band energies (4 atoms, 7×7×7 k-mesh, with a search for the band edges over many further k-points): 9 s on 4 vCPUs (Intel Xeon).", "Together these used 4.1 vCPU-minutes.", "Of these, the runs added for a study of the band edges with spin–orbit coupling (methods run: r²SCAN+SOC) used 36 vCPU-seconds.", "A calculation may also rest on runs that weren't added for it."]}}